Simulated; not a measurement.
{"formula": "PbBi2S4", "space_group": "Pnma", "property": "relaxed structure and ground state", "method": {"name": "vdW-DF3-opt2", "program": "VASP 6.6.1", "in_general": "The crystal is relaxed with density functional theory in VASP, a plane-wave PAW code, using vdW-DF3-opt2, a nonlocal van der Waals functional, with spin. DFT starts from a learned potential's guess (PET-MAD or PET-OMat) where that lies near the starting structure, and from the starting structure too where the guess goes far. A few collinear magnetic orders are tried wherever a moment survives, and the relaxation keeps the starting symmetry unless such an order lowers it. All this is at 0 K, for perfectly ordered crystals, without zero-point energy, spin–orbit coupling or a Hubbard U. VASP gives the energies, forces and stresses, and our own optimiser moves the atoms and the cell, with the stress corrected for the finite cutoff.", "caveats": ["Spin–orbit coupling, which is left out, may narrow or close this gap. In our tests on 266 insulators with bismuth, pooled over methods from PBE and r²SCAN to hybrids and G₀W₀, it took 0.45 eV off the gap in the median, and up to 1.7."]}, "structure": {"cell": {"a": 11.72, "b": 4.087, "c": 14.579}, "sites": [["Pb", "4c", 0.2497, 0.25, 0.1527], ["Bi", "4c", 0.0658, 0.25, 0.8911], ["Bi", "4c", 0.1046, 0.25, 0.4039], ["S", "4c", 0.0167, 0.25, 0.2145], ["S", "4c", 0.0542, 0.25, 0.5919], ["S", "4c", 0.2631, 0.25, 0.8], ["S", "4c", 0.3346, 0.25, 0.5126]], "relaxed_in": "vdW-DF3-opt2", "starting_structure": "a measured one from the Crystallography Open Database", "before_relaxation": {"space_group": "Pnma", "cell": {"a": 11.802, "b": 4.076, "c": 14.569}, "sites": [["Pb", "4c", 0.2467, 0.25, 0.1526], ["Bi", "4c", 0.0681, 0.25, 0.8906], ["Bi", "4c", 0.1019, 0.25, 0.4053], ["S", "4c", 0.0174, 0.25, 0.2117], ["S", "4c", 0.0532, 0.25, 0.5931], ["S", "4c", 0.2587, 0.25, 0.7972], ["S", "4c", 0.3356, 0.25, 0.5161]]}}, "values": {"volume_Å3_per_atom": 24.94, "density_g_per_cm3": 7.17, "formation_energy_eV_per_atom": -0.481, "band_gap_eV": 1.05, "least_direct_gap_eV": 1.1, "magnetic_order": "none"}, "measured": ["Measured at an unlisted temperature: a = 11.802 Å, b = 4.076 Å and c = 14.569 Å (Olsen et al., Physics and Chemistry of Minerals, 2007; COD 9010916). The relaxed volume is 0.4% smaller. In the measured cell, the relaxed fractional coordinates put every atom within 0.07 Å of its measured place."], "notes_on_the_results": {"notes": ["Relaxed PbBi₂S₄: space group Pnma, 28 atoms in the primitive cell, 24.94 Å³ per atom, 7.17 g/cm³", "Neighbours: Pb has 7 S at 2.87 to 3.20 Å [1 more S at 3.68 Å]. Bi1 has 6 S at 2.67 to 3.05 Å [BiS₆ octahedron, uneven bonds, angles 87 to 97°]. Bi2 has 7 S at 2.76 to 3.13 Å. S1 has 3 Bi (2 at 2.73 and 1 at 2.95 Å) and 1 Pb at 2.87 Å. S2 has 3 Bi (2 at 2.76 and 1 at 2.80 Å) and 2 Pb at 3.20 Å. S3 has 3 Bi (1 at 2.67 and 2 at 2.98 Å) and 2 Pb at 2.97 Å. S4 has 4 Bi (2 at 2.95, 1 at 3.05 and 1 at 3.13 Å) and 2 Pb at 3.05 Å.", "DFT ends in this structure both from the starting structure and from a learned potential's guess.", "Formation energy: −0.481 eV per atom, from fcc Pb (space group Fm-3m), rhombohedral Bi (space group R-3m) and orthorhombic S₈ (space group Fddd).", "Magnetism: no moments survive from a start with parallel spins.", "Band gap (vdW-DF3-opt2): 1.05 eV, indirect, from a point near k = (0, 0.1, 0) to a point near k = (0.42, 0, 0). At their nearest, the two edges' k-points lie 0.27 Å⁻¹ apart. The least direct gap is 1.10 eV, at a point near k = (0.39, 0, 0). Spin–orbit coupling, which is left out, may narrow or close this gap. In our tests on 266 insulators with bismuth, pooled over methods from PBE and r²SCAN to hybrids and G₀W₀, it took 0.45 eV off the gap in the median, and up to 1.7. Here k is in the reciprocal axes of the conventional cell."]}, "run_times": {"this_calculation": ["The learned potential PET-MAD, first guess at the structure, which DFT may not use (28 atoms): 10 s on 4 vCPUs (AMD EPYC).", "VASP, vdW-DF3-opt2 single point, 3 runs (28 atoms): from 2.0 min (8 k-points, spin-polarised, light settings) to 3.5 min (32 k-points) on 32 vCPUs (AMD EPYC), summing to 7.8 min.", "The learned potential PET-OMat, finite-difference Hessian to precondition DFT's relaxation, 2 runs (28 atoms): 14 to 15 s each on 4 vCPUs (AMD EPYC).", "VASP, vdW-DF3-opt2 relaxation, 2 runs (28 atoms): 4.9 min (6 k-points, 5 steps) and 12 min (8 k-points, 10 steps) on 32 vCPUs (AMD EPYC).", "VASP, vdW-DF3-opt2 single point with band energies (28 atoms, 12 k-points, bands at 98 k-points): 17 min on 32 vCPUs (AMD EPYC).", "Together these used 22 vCPU-hours."]}}